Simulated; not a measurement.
{"series": "Films of V3B2 (space group P4/mbm) with diffuse faces", "what_changes": "the face and the current's direction", "about": "These values are gathered from the members' own records, and the series may have further members that aren't given here. A pair of members is compared in the methods that have both. The methods disagree on it if two put it in opposite orders, each by more than any stated margin, and it's otherwise too close to tell if one is within that margin. Signs are counted likewise. A percentage is null where the mean size is within the margin. Agreement between methods doesn't show that they're right.", "quantities": [{"quantity": "the resistivity at 10 nm and 295 K, in µΩ cm", "methods_and_checks": ["Plane-wave PAW DFT, on perfect crystals, each at its functional's own 0 K lattice. Each film or square line is a flawless single crystal at 295 K, with the bulk's bands, and with walls that are assumed to scatter every electron diffusely. Grain boundaries, liners, surface states and confinement are left out, so the narrowest widths only show that model's limit. It's solved in the relaxation-time approximation, in which each state takes the transport time of the nearest patch of the Fermi surface in the bulk's full Boltzmann solution for scattering by phonons. A mean is over 192 evenly spread orientations, as for long grains in series. This model passed its lab check on elemental metals' films. With diffuse faces the main method differed from 16 measured rises in resistivity of thin single-crystal films, of 6 elemental metals and nearly all from one laboratory, by 39% on average (12 too low), where our limit for passing is 50%, and gave about half of the one magnet's. It differed from 12 less certain values by a factor of 1.5 on average. An earlier study of this model missed a stricter limit on more films. Lines are unchecked. No compound has a firm check. The indices count a conventional cell whose a, b and c are 5.70, 5.70 and 3.01 Å."], "members": [{"member": "(001), with the current along [100]", "r²SCAN": 26.5, "PBEsol": 24.2, "RPBE": 26.8}, {"member": "(001), with the current at right angles to [100]", "r²SCAN": 26.5, "PBEsol": 24.2, "RPBE": 26.8}, {"member": "(100), with the current along [001]", "r²SCAN": 12.0, "PBEsol": 11.4, "RPBE": 12.5}, {"member": "(100), with the current at right angles to [001]", "r²SCAN": 20.3, "PBEsol": 19.2, "RPBE": 21.2}, {"member": "(110), with the current along [001]", "r²SCAN": 11.8, "PBEsol": 11.3, "RPBE": 12.4}, {"member": "(110), with the current at right angles to [001]", "r²SCAN": 17.9, "PBEsol": 16.5, "RPBE": 18.6}, {"member": "(101), with the current along [010]", "r²SCAN": 24.2, "PBEsol": 22.3, "RPBE": 24.7}, {"member": "(101), with the current at right angles to [010]", "r²SCAN": 19.3, "PBEsol": 17.9, "RPBE": 19.8}, {"member": "(111), with the current along [10-1]", "r²SCAN": 18.7, "PBEsol": 17.4, "RPBE": 19.4}, {"member": "(111), with the current at right angles to [10-1]", "r²SCAN": 20.2, "PBEsol": 18.8, "RPBE": 20.8}], "agreement": {"margin": 0.2, "all methods": {"on_each_member's_sign": {"agree": 10, "disagree": 0}, "on_each_pair's_order": {"agree": 42, "disagree": 0, "too_close_to_tell": 3}}, "PBEsol against r²SCAN": {"on_each_member's_sign": {"agree": 10, "disagree": 0}, "on_each_pair's_order": {"agree": 42, "disagree": 0, "too_close_to_tell": 3}, "mean_difference": -1.42, "mean_absolute_difference_as_percent_of_the_mean_size": 7.2, "mean_absolute_difference_in_changes_between_members_as_percent_of_their_mean_size": 12.0}, "RPBE against r²SCAN": {"on_each_member's_sign": {"agree": 10, "disagree": 0}, "on_each_pair's_order": {"agree": 42, "disagree": 0, "too_close_to_tell": 3}, "mean_difference": 0.56, "mean_absolute_difference_as_percent_of_the_mean_size": 2.8, "mean_absolute_difference_in_changes_between_members_as_percent_of_their_mean_size": 3.5}}}]}